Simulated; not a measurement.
{"formula": "Ca2IrSb2", "space_group": "C2/m", "property": "optical response and colour of a metal", "method": {"name": "r²SCAN+rVV10", "program": "dft", "known_error": "In our tests on 21 metals, its reflectance near 633 nm missed the measured one by 4 percentage points in the median, but by 19 to 28 in copper, TiN and AuAl₂, and in an earlier test by 38 in VN."}, "notes": ["The spectrum is that of independent particles, without local fields or spin–orbit coupling. The free electrons' damping isn't calculated, but taken as 0.1 eV. The transitions between bands are smeared by 0.1 eV, and their lifetimes, which would smooth peaks and dips, are left out.", "A reflectance is a flat surface's at normal incidence, and the colour is that of its mirror reflection in daylight. They and ε are means over polarisations. The film is free-standing and has that mean ε, and the sunlight is AM1.5G. The sphere is far smaller than the wavelength, and a value for a range is a mean over photon energy. The dip is the lowest clear local minimum from 390 to 750 nm, and its place is only rough.", "The lowest plasmon is taken as the first energy at which ε₁ rises through zero with an ε₂ under 2, or under 5 if that zero is sharp. The strongest peak of energy loss can lie far higher. Over 8 eV ε₁ often grazes zero, so the plasmon can be many eV wide, and another zero could have counted. Its energy hasn't been tested against measurement."], "structure": {"cell": {"a": 10.98, "b": 4.566, "c": 11.092, "beta": 116.92}, "sites": [["Ca", "4i", 0.0032, 0, 0.3353], ["Ca", "4i", 0.1867, 0, 0.1212], ["Ir", "4i", 0.2774, 0, 0.6601], ["Sb", "4i", 0.3381, 0, 0.4465], ["Sb", "4i", 0.4821, 0, 0.1245]], "relaxed_in": "r²SCAN+rVV10", "starting_structure": "a calculated one from the Alexandria database"}, "values": {"unscreened_plasma_energy_of_free_electrons_eV": 2.96, "least_unscreened_plasma_energy_over_polarisations_eV": 1.94, "polarisation_of_plasmon_and_onset": "in the direction in which the crystal conducts best", "lowest_plasmon_eV": 14.2, "interband_onset_eV": null, "reflectance_percent": {"450 nm": 41, "550 nm": 40, "633 nm": 36, "650 nm": 36}, "permittivity_at_633_nm": {"ε1": 5.3, "ε2": 10}, "dip_in_reflectance": {"wavelength_nm": 630, "reflectance_percent": 36}, "interband_ε2": {"0.5 eV": 30, "0.75 eV": 21, "1 eV": 20, "1.25 eV": 14, "1.5 eV": 12, "2 eV": 10, "3 eV": 9.3, "5 eV": 8.1}, "colour_CIELAB": {"L*": 69, "a*": -2, "b*": -2, "C*": 3}, "sunlight_absorbed_by_an_opaque_piece_percent": 55, "daylight_through_a_10_nm_film_percent": 36, "width_of_hyperbolic_range_eV": 0.0, "absorption_of_a_small_sphere_in_water_um2_per_um3": {"400 to 700 nm": 17, "700 to 1350 nm": 9.2}, "mean_interband_ε2_from_800_to_2500_nm": 18}, "ground_state": {"method": "r²SCAN+rVV10", "program": "dft", "energy_above_hull_meV_per_atom": 67, "magnetic_order": "none"}, "notes_on_the_results": {"notes": ["The free electrons' plasma energy is 2.96 eV (3.6 along b, 3.0 at 44° from c and 1.9 at 18° from a). The plasmon is given for light polarised in the direction in which the crystal conducts best. That polarisation's ε₁ first rises through zero at 1.50 eV, but with an ε₂ of 7.9 that is too damped to count as a plasmon. The lowest zero that is sharp, or has little loss, is the plasmon at 14.20 eV.", "For light polarised in the direction in which the crystal conducts best, the ε₂ of the transitions between bands is already over 1 at 0.3 eV, the lowest energy that is looked at, so no onset is given. A clear window, in which it stays under 1 just above the plasmon, is looked for only where the plasmon lies under 5 eV.", "At 633 nm, depending on the polarisation, the reflectance runs from 31 to 41%, a contrast of 9 points by the unrounded values.", "The absorption of a small sphere of it in water has no strong, clear peak between 0.5 and 5 eV, but rises to 56 μm² per μm³ by 5 eV. The sphere's plasmon needs ε₁ near −3.5 and a small ε₂.", "From 4.64 eV to 6.21 eV, ε₁ is negative for one polarisation and positive for another, and that is the widest of several such stretches. But to count as hyperbolic it has to be larger in size than ε₂ in both, and no such range is 0.05 eV wide. Within that stretch it comes nearest at 6.01 eV, where ε is −1.1 + 6.5i at 51° from a and 1.3 + 7.8i at 24° from c."]}, "run_times": {"this_property": ["r²SCAN+rVV10 single point with independent-particle optics (10 atoms, 288 k-points, 144-point k-mesh for the optics, 167 bands, k·p interpolation between the k-points): 50 s on 16 vCPUs (AMD EPYC)."]}}